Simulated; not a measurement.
{"formula": "Mg2Zr3TiC2", "space_group": "P3m1", "property": "plasma frequency and Fermi velocity", "method": {"name": "r²SCAN", "program": "The DFT code and BoltzTraP2 26.3.1", "known_error": "In our tests on 28 metals, its plasma frequencies missed the measured ones by 13% in the median and were mostly too high, most of all in the magnets Fe and FeSn, at 1.7 and 2.6 times the measured."}, "notes": ["BoltzTraP2 interpolated the bands from 423 irreducible k-points. The sums over the Fermi surface are at 300 K, without spin–orbit coupling. The plasma frequency is Drude's, unscreened. All electrons are taken to have one mean free path λ, which isn't calculated. Correlations that make electrons heavier are left out.", "These are the figures of the magnetic order that is given, and can change much with that order."], "caution": "The crystal's structure or ground state is in some doubt; see the notes after the results.", "values": {"plasma_frequency_eV": 3.22, "rms_fermi_velocity_1e5_m_per_s": 3.26, "resistivity_times_mean_free_path_1e-16_ohm_m2": 18.3, "lowest_plasma_frequency_eV": 1.84, "highest_plasma_frequency_eV": 3.73, "resistivity_times_mean_free_path_along_best_axis_1e-16_ohm_m2": 14.3, "resistivity_times_mean_free_path_along_worst_axis_1e-16_ohm_m2": 41.3, "spin_polarisation_of_current_percent": 20}, "structure": {"cell": {"a": 3.276, "c": 15.693}, "sites": [["Mg", "1a", 0, 0, 0], ["Mg", "1b", "1/3", "2/3", 0.4877], ["Zr", "1a", 0, 0, 0.313], ["Zr", "1a", 0, 0, 0.6632], ["Zr", "1b", "1/3", "2/3", 0.824], ["Ti", "1b", "1/3", "2/3", 0.1646], ["C", "1c", "2/3", "1/3", 0.2301], ["C", "1c", "2/3", "1/3", 0.7435]], "relaxed_in": "r²SCAN", "starting_structure": "a calculated one, made by putting other elements into a structure from the Materials Project or the Crystallography Open Database and relaxing it with the learned potential PET-OMat"}, "ground_state": {"method": "r²SCAN", "program": "dft", "energy_above_hull_meV_per_atom": 59, "magnetic_order": "ferromagnetic", "kind_of_order_is_decided_in_this_method": false}, "notes_on_the_results": {"notes": ["The plasma frequency is 3.73 eV in the ab plane and 1.84 along c, with a root mean square of 3.22.", "The resistivity times λ is 14.3 × 10⁻¹⁶ Ω m² in the ab plane and 41.3 along c, with a harmonic mean of 18.3.", "The mean plasma frequency is 2.50 eV for the majority spin and 2.04 eV for the minority spin, which add in squares. In these sums the two spins have 0.26 and 0.42 states per eV and atom, with root-mean-square velocities of 4.12 and 2.61 × 10⁵ m/s. With one relaxation time, the current's spin polarisation is 20%, in favour of the majority spin.", "The remaining notes are on the crystal's structure and ground state.", "The magnetic order is undecided, since the lowest states are too close to rank with confidence. DFT often gives a metal weak moments that the real one lacks, so this one's may not be real."]}, "run_times": {"this_property": ["r²SCAN single point with band energies, 5 runs (8 atoms, 900 k-points, spin-polarised): from 33 s (bands at 62 k-points) to 53 s (bands at 182 k-points) on 16 vCPUs (AMD EPYC), summing to 3.8 min.", "BoltzTraP2, band interpolation and Boltzmann transport, 3 runs (8 atoms, 13 bands): from 5 s (62 irreducible k-points) to 6 s (423 irreducible k-points) on 4 vCPUs (AMD EPYC), summing to 16 s.", "Together these used 61 vCPU-minutes."]}}